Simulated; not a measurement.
{"formula": "Sr4AuSb2", "space_group": "R-3m", "property": "relaxed structure and formation energy", "method": {"name": "r²SCAN+rVV10", "program": "dft"}, "notes": ["A learned potential took the relaxation's first steps, and DFT finished it. No distortion of lower symmetry was looked for, except any that an order of spins or orbitals brings, so the crystal may be unstable against one.", "The values with spin–orbit coupling rest on a further run, with no atom moved. All the others leave it out.", "The hull is built from a list of measured and predicted phases of these elements, in the same method. Most of those were relaxed by a learned potential and then loosely by DFT, which in a few left the potential's cell as it was.", "In our tests the cohesive energies of 22 transition metals missed by 0.4 eV per atom on average, and a compound carries its elements' errors in proportion.", "The states at the Fermi level are averaged over about 0.1 eV.", "A label such as Sr1 counts that element's sites, in the structure's order.", "The formation energy is relative to fcc Sr (ferromagnetic in r²SCAN+rVV10, unlike the real metal; the moments lower that metal by about 8 meV per Sr atom), fcc Au and rhombohedral Sb.", "Our list of phases has no other structure of this formula, so none was compared."], "structure": {"cell": {"a": 5.517, "c": 27.21}, "sites": [["Sr", "6c", 0, 0, 0.1221], ["Sr", "6c", 0, 0, 0.3716], ["Au", "3a", 0, 0, 0], ["Sb", "6c", 0, 0, 0.246]], "relaxed_in": "r²SCAN+rVV10", "before_relaxation": {"source": "a calculated one from the Alexandria database", "space_group": "R-3m", "cell": {"a": 5.572, "c": 27.5}, "sites": [["Sr", "6c", 0, 0, 0.1221], ["Sr", "6c", 0, 0, 0.3715], ["Au", "3a", 0, 0, 0], ["Sb", "6c", 0, 0, 0.2457]]}}, "values": {"formation_energy_eV_per_atom": -1.044, "energy_above_hull_meV_per_atom": 78, "cohesive_energy_eV_per_atom": 3.5, "band_gap_eV": 0.0, "states_at_fermi_level_per_eV_per_atom": 0.4, "unenhanced_sommerfeld_coefficient_mJ_per_K2_per_mol_of_atoms": 0.94, "density_g_per_cm3": 5.49, "volume_Å3_per_atom": 34.16, "magnetic_order": "none", "formation_energy_with_spin_orbit_eV_per_atom": -1.039, "band_gap_with_spin_orbit_eV": 0.0, "states_at_fermi_level_with_spin_orbit_per_eV_per_atom": 0.54, "dimensions_of_bonding": 3, "is_polar": false, "nearest_neighbours_Å": {"Sr–Au": 3.32, "Sr–Sb": 3.32}, "neighbours": {"Sr1": "1 Au at 3.32 Å, 4 Sb (3 at 3.32 and 1 at 3.37 Å) and 6 Sr (3 at 3.92 and 3 at 4.00 Å)", "Sr2": "3 Au at 3.35 Å, 4 Sb (1 at 3.42 and 3 at 3.45 Å) and 6 Sr (3 at 3.81 and 3 at 3.92 Å)", "Au": "8 Sr (2 at 3.32 and 6 at 3.35 Å) [cube]", "Sb": "8 Sr at 3.32 to 3.45 Å [cube]"}, "shortest_distances_of_other_pairs_Å": {"Au–Sb": 3.97}, "lowest_mixture_of_other_formulas": [{"formula": "Sr3Sb2", "space_group": "Pnma", "share_of_atoms": 0.714, "formation_energy_eV_per_atom": -1.257, "structure_is_by_analogy": true}, {"formula": "SrAu", "space_group": "P2_1/m", "share_of_atoms": 0.286, "formation_energy_eV_per_atom": -0.783, "structure_is_from": "the Materials Project"}], "energy_above_that_mixture_meV_per_atom": 78}, "notes_on_the_results": {"notes": ["No moments survive from a start with parallel spins."], "on_the_method": {"known_error": "On compounds with a large volume per atom in our tests, it missed measured formation enthalpies by 0.06 eV per atom and volumes by 1.7% on average. Its competing phases and elements may have used any of our builds. Put on one zero, their energies agreed within 0.13 meV per atom in nine of ten, but about one magnetic run in fifty ended in another state."}}, "run_times": {"relaxation_and_ground_state": ["The learned potential PET-MAD, first guess at the structure, which DFT may not use (7 atoms): 10 s on 4 vCPUs (AMD EPYC).", "r²SCAN+rVV10 single point, 4 runs (7 atoms): from 9 s (196 k-points, light settings) to 17 s (392 k-points) on 4 vCPUs (AMD EPYC), summing to 48 s.", "r²SCAN+rVV10 relaxation (7 atoms, 196 k-points, 6 steps): 11 s on 16 vCPUs (AMD EPYC).", "r²SCAN+rVV10 single point with band energies (7 atoms, 196 k-points, bands at 98 k-points): 10 s on 16 vCPUs (AMD EPYC).", "r²SCAN+rVV10 single point with density of states (7 atoms, 108 k-points, 864-point k-mesh for the density of states): 13 s on 16 vCPUs (AMD EPYC).", "r²SCAN+rVV10+SOC single point with density of states (7 atoms, 108 k-points, 864-point k-mesh for the density of states): 19 s on 16 vCPUs (AMD EPYC).", "Together these used 18 vCPU-minutes."]}}